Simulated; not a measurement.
{"formula": "ZnMn3(P2O7)2", "space_group": "P2_1/c", "property": "orbital make-up of the electronic states", "method": {"name": "r²SCAN+U (U = 1.7 eV on Mn), with Löwdin's projections of the states", "program": "our DFT code", "known_error": "In our tests on eleven compounds of Cr to Ni, VASP's U, which acts on other orbitals than our DFT code's, gave the d states 1 to 9 points more of the valence edge, in one made the lowest empty state another band's, and moved the d states' centre up by up to 0.4 eV and the anion's p down by up to 0.6 in the five where those were compared, while another choice of orbitals often changes a share by 10 to 60% of itself."}, "notes": ["Our DFT code projects the states on free atoms' orbitals, made orthogonal by Löwdin's method, and our own script averages over energy, so counts and shares are approximate.", "A shell's centre is the mean energy of the middle 80% of its filled states, over all its element's atoms, and its marks are the means around their 10% and 90% points. Its count includes its share of the bonds, so a formally empty shell has one too.", "In our tests against measurement (in arXiv:1505.05245 and arXiv:2007.11150), r²SCAN put the d states of Zn and Cd 1.6 to 3.2 eV too high.", "Energies are from the valence-band top, and states are counted down to −12 eV, or −17 for Zn 3d. A shell may have gaps between its marks, so its centre is a mean and needn't be a level. Weight in a distant band can pull a mark far out, and the centre too.", "The U lowers the filled states of the shell that it acts on and raises the empty ones, so these figures depend on its size.", "The shares of the highest filled and the lowest empty state are means over any states that are degenerate with them. Those within 0.3 eV can differ, since a flatter band nearby can outweigh that state.", "The remaining notes are on the crystal's structure and ground state.", "In our tests on oxides of divalent Mn or Ni, the gap in r²SCAN with a U was mostly too narrow, by up to 1.8 eV.", "r²SCAN+U can choose the wrong magnetic order, or give one to a crystal that really has none."], "caution": "Some of these results are doubtful; see the notes after them.", "values": {"filled_shells": {"Zn 3d": {"electrons_per_atom": 10.0, "centre_eV": -5.68, "lower_mark_eV": -6.6, "upper_mark_eV": -4.2}, "Mn 3d": {"electrons_per_atom": 5.2, "centre_eV": -2.17, "lower_mark_eV": -5.0, "upper_mark_eV": -0.3}, "P 3p": {"electrons_per_atom": 1.1, "centre_eV": -6.55, "lower_mark_eV": -10.2, "upper_mark_eV": -3.3}, "O 2p": {"electrons_per_atom": 5.1, "centre_eV": -4.22, "lower_mark_eV": -7.9, "upper_mark_eV": -1.6}}, "shares_within_0.3_eV_of_the_valence_band_top_percent": {"Mn 3d": 57, "O 2p": 37, "P 3p": 1, "the rest": 4}, "shares_within_0.3_eV_of_the_conduction_band_bottom_percent": {"O 2p": 5, "Mn 3d": 4, "P 3p": 2, "the rest": 89}, "shares_of_the_highest_filled_state_percent": {"Mn 3d": 56, "O 2p": 39, "P 3p": 1, "the rest": 4}, "shares_of_the_lowest_empty_state_percent": {"Mn 3d": 4, "O 2p": 3, "P 3p": 1, "the rest": 91}, "other_spins_edge_below_the_valence_band_top_eV": 0.27, "other_spins_edge_above_the_conduction_band_bottom_eV": 0.09, "top_and_bottom_have_opposite_spins": false}, "structure": {"cell": {"a": 7.498, "b": 7.337, "c": 9.896, "beta": 114.27}, "sites": [["Zn", "2a", 0, 0, 0], ["Mn", "2b", 0.5, 0, 0], ["Mn", "4e", 0.3099, 0.1196, 0.4748], ["P", "4e", 0.0925, 0.1036, 0.6946], ["P", "4e", 0.3521, 0.706, 0.1808], ["O", "4e", 0.114, 0.5666, 0.8272], ["O", "4e", 0.1245, 0.2518, 0.5988], ["O", "4e", 0.1607, 0.5836, 0.1453], ["O", "4e", 0.2259, 0.1272, 0.8602], ["O", "4e", 0.277, 0.6156, 0.5978], ["O", "4e", 0.4706, 0.601, 0.1132], ["O", "4e", 0.4572, 0.7172, 0.3483]], "relaxed_in": "r²SCAN+U (U = 1.7 eV on Mn)", "starting_structure": "a calculated one from the Materials Project"}, "ground_state": {"method": "r²SCAN+U", "program": "our DFT code", "energy_above_hull_meV_per_atom": 60, "magnetic_order": "ferrimagnetic", "kind_of_order_is_decided_in_this_method": false}, "notes_on_the_results": {"notes": ["What a shell has below the lowest energy that is counted, as in the 2s bands of N, O and F, is left out, so its count can be short. That limit may run through a band here, so the marks and centres of P 3p may depend on it.", "The rest of the states lies in shells that aren't named, such as most elements' outer s, or in no orbital, as between the atoms. At the conduction-band bottom it is so large that the named shells are a poor description. Most metals' empty p shells aren't projected on, so their neighbours' counts and shares take in part of that weight.", "The remaining notes are on the crystal's structure and ground state.", "The magnetic order is undecided, since the lowest states are too close to rank with confidence."]}, "run_times": {"this_property": ["Our DFT code, r²SCAN+U single point with density of states (44 atoms, 48 k-points, 384-point k-mesh for the density of states, spin-polarised): 4.6 min on 16 vCPUs (AMD EPYC)."]}}